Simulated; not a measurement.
{"formula": "BaMgAl2Sn", "space_group": "Imm2", "property": "Bader charges", "method": {"name": "r²SCAN, with Bader's analysis of the density", "program": "our DFT code", "known_error": "In our tests on over 100 crystals, our DFT code's and VASP's mean charges of an element differed by 0.01 e in the median, and by about 0.3 e at most, in perchlorates, where our DFT code's match a calculation with all the electrons."}, "notes": ["Sites are numbered by element in the order of the structure's list, and are given only where an element's atoms differ by 0.05 e or more.", "A Bader charge is not an oxidation state: in a salt it's usually smaller, and in an alloy it also counts how the atoms share the space.", "Our own script averages the atoms' charges, and gives any maximum of the density on a bond between two like atoms of a non-metal or metalloid to those atoms.", "Electrons between the atoms, as in an electride, count as an atom's unless the density has a maximum there.", "The values leave out spin–orbit coupling."], "structure": {"cell": {"a": 4.738, "b": 4.778, "c": 11.722}, "sites": [["Ba", "2a", 0, 0, 0], ["Mg", "2b", 0, 0.5, 0.2535], ["Al", "2a", 0, 0, 0.3776], ["Al", "2b", 0, 0.5, 0.7579], ["Sn", "2a", 0, 0, 0.6136]], "relaxed_in": "r²SCAN", "starting_structure": "a calculated one from the Alexandria database"}, "values": {"mean_charges_e": {"Ba": 1.2, "Mg": 1.42, "Al": -0.35, "Sn": -1.9}, "charges_of_unlike_sites_e": {"Al1": -0.76, "Al2": 0.05}, "mean_basin_volumes_Å3": {"Ba": 28.4, "Mg": 8.3, "Al": 26.6, "Sn": 42.8}}, "ground_state": {"method": "r²SCAN", "program": "our DFT code", "energy_above_hull_meV_per_atom": 69, "magnetic_order": "none"}, "run_times": {"this_property": ["Our DFT code, r²SCAN single point with Bader charges (5 atoms, 864 k-points): 18 s on 4 vCPUs (AMD EPYC)."]}}